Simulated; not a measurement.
{"formula": "LaOsGe3", "space_group": "I4mm", "property": "electric field gradients and quadrupole couplings", "method": {"name": "r²SCAN", "program": "dft", "known_error": "These runs use's own PAW data, which differ from the ground state's."}, "notes": ["The gradients are for atoms at rest. Vzz is the tensor's principal value of largest size. A coupling is the size of eQVzz/h, for the isotope's tabulated quadrupole moment Q (Stone, IAEA, INDC(NDS)-0833, 2021). A site's number counts its element's sites in the structure's order.", "Spin–orbit coupling is left out, which can move the gradients at and beside Os. In our tests it moved some heavy elements' by next to nothing, and Bi's in Bi₂Se₃ by over half.", "We haven't compared a gradient at Os with measurement, so the known error doesn't cover it."], "caution": "Some of these results are doubtful; see the notes after them.", "values": {"sites": {"La": {"Vzz_1e21_V_per_m2": 1.15, "asymmetry": 0.0, "isotope": "139La", "quadrupole_coupling_size_MHz": 5.73, "highest_NQR_line_MHz": 1.23}, "Os": {"Vzz_1e21_V_per_m2": -3.83, "asymmetry": 0.0, "Vzz_axis": "along c (towards a neighbouring Ge)", "isotope": "189Os", "quadrupole_coupling_size_MHz": 79.6, "highest_NQR_line_MHz": 39.8}, "Ge1": {"Vzz_1e21_V_per_m2": -12.3, "asymmetry": 0.0, "isotope": "73Ge", "quadrupole_coupling_size_MHz": 58.4, "highest_NQR_line_MHz": 9.74}, "Ge2": {"Vzz_1e21_V_per_m2": 21.0, "asymmetry": 0.37, "isotope": "73Ge", "quadrupole_coupling_size_MHz": 99.3, "highest_NQR_line_MHz": 16.4}}}, "structure": {"cell": {"a": 4.452, "c": 10.18}, "sites": [["La", "2a", 0, 0, 0], ["Os", "2a", 0, 0, 0.3396], ["Ge", "2a", 0, 0, 0.5723], ["Ge", "4b", 0, 0.5, 0.2389]], "relaxed_in": "r²SCAN", "starting_structure": "a calculated one from the Materials Project"}, "ground_state": {"method": "r²SCAN", "program": "dft", "energy_above_hull_meV_per_atom": 0, "magnetic_order": "none"}, "notes_on_the_results": {"notes": ["By Löwdin's projections in the DFT code, Os's d orbitals hold 7.22 electrons, and dxy + dx²−y² − (dxz + dyz)/2 − dz² is −0.05, with z along the axis of Vzz. These counts move charge from anions to cations, so they compare only between sites with like neighbours, and to about 0.03 electron. A positive imbalance makes Vzz more positive, but uneven p orbitals, which aren't counted, often outweigh it.", "At La, Ge1 and Ge2, a coarser mesh of k-points may change the gradient by up to a quarter, or by 0.04 × 10²¹ V/m² where it is small."]}, "run_times": {"this_property": ["r²SCAN single point with electric field gradients (5 atoms, 3,888 k-points): 52 s on 4 vCPUs (Intel Xeon).", "r²SCAN single point with electric field gradients on a coarser k-mesh as a check (5 atoms, 2,025 k-points): 46 s on 4 vCPUs (Intel Xeon).", "r²SCAN single point (5 atoms, 864 k-points): 19 s on 4 vCPUs (AMD EPYC).", "Together these used 7.8 vCPU-minutes."]}}